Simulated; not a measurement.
{"formula": "BiScSe3", "space_group": "P2_1/m", "property": "refractive index and optical absorption", "method": {"name": "r²SCAN with spin–orbit coupling, by independent particles, with the shift that would give HSE06's gap without the coupling, and without excitons, local fields or phonons", "program": "dft", "known_error": "In our tests it missed 15 measured gaps of compounds of Tl, Pb or Bi by 0.4 eV on average, mostly too low, and eight refractive indices were 4% too high."}, "notes": ["Each transition is smeared by 0.1 eV, which limits how well an onset is placed.", "The remaining notes are on the crystal's structure and ground state.", "Without spin–orbit coupling, the gap in r²SCAN+rVV10 of a compound of Pb, Bi or Po can be far wider than the real one, as it is in PbTe and Bi₂Te₃.", "With spin–orbit coupling a gap in r²SCAN+rVV10 is usually too narrow, so it needn't be nearer the real one than the gap without."], "caution": "Some of these results are doubtful; see the notes after them.", "values": {"refractive_index_at_long_wavelengths": 3.32, "electronic_permittivity": 11.0, "refractive_index_at_589_nm": 3.86, "refractive_index_at_589_nm_by_polarisation": {"along b": 3.58, "at 37° from a": 3.7, "at 47° from c": 4.28}, "birefringence_at_long_wavelengths": 0.267, "birefringence_at_589_nm": 0.695, "abbe_number": null, "onset_of_direct_absorption_at_1_per_μm_eV": 1.39, "onset_above_band_gap_eV": 0.39, "onset_of_direct_absorption_at_10_per_μm_eV": 1.84, "direct_absorption_at_589_nm_per_μm": 16, "efficiency_of_an_ideal_solar_cell_0.5_μm_thick_by_direct_absorption_percent": 21.1}, "structure": {"cell": {"a": 6.723, "b": 3.975, "c": 10.41, "beta": 100.09}, "sites": [["Bi", "2e", 0.1511, 0.25, 0.1483], ["Sc", "2e", 0.2656, 0.25, 0.5148], ["Se", "2e", 0.5364, 0.25, 0.3467], ["Se", "2e", 0.7367, 0.25, 1.0144], ["Se", "2e", 0.9466, 0.25, 0.6388]], "relaxed_in": "r²SCAN+rVV10", "starting_structure": "a calculated one from the Alexandria database"}, "ground_state": {"method": "r²SCAN+rVV10", "program": "dft", "energy_above_hull_meV_per_atom": 35, "magnetic_order": "none"}, "notes_on_the_results": {"notes": ["Every transition is moved up by 0.44 eV, which without the coupling would make the least direct gap 1.90 eV, as in HSE06. The coupling narrows r²SCAN's least direct gap by 0.51 eV, to 0.95 eV, which the shift makes 1.39 eV. It narrows r²SCAN's band gap by 0.54 eV, and the same change turns the 1.54 eV in HSE06 into 1.00 eV.", "The polarisations' onsets lie close together: their spread, from where one reaches 1 per μm to where all do, is 0.06 eV.", "Up to 8 eV, the mean ε₂, smoothed, has a peak of 15 at 3.5 eV.", "Light of 589 nm lies above the direct gap, so the index there is the real part of a complex one, which we haven't tested and which can change fast with the wavelength. The mean index rises by 0.1764 from 656 to 486 nm, for an Abbe number of 16.2, which doesn't count, since the crystal absorbs at or near those wavelengths.", "Sunlight (AM1.5G) offers 48.4 mA/cm² above the band gap of 1.00 eV, of which a film 500 nm thick on a mirror, with no reflection at its front, absorbs 32.9 by direct transitions. With only the radiative loss of a perfect absorber with that gap, a film's efficiency would be 21.1%. With so indirect a gap a real film also absorbs with a phonon's help, as silicon does, and could be far more efficient.", "Without the coupling, by the same functional and shift, absorption would reach 1 per μm at 2.02 eV, which is 0.48 eV above its band gap of 1.54 eV; the spread between polarisations would be 0.14 eV; at 589 nm the absorption would be 1.8 per μm and the index 3.82; a film's efficiency would be 16.3%.", "HSE06's own gap with the coupling is 0.84 eV, where this spectrum takes 1.00."]}, "run_times": {"this_property": ["r²SCAN single point, 2 runs (10 atoms): 5 s (36 k-points) and 10 s (150 k-points) on 4 vCPUs (AMD EPYC 9R45).", "r²SCAN single point with band energies, 4 runs (10 atoms, 36 k-points): from 10 s (bands at 25 k-points) to 14 s (bands at 84 k-points) on 4 vCPUs, summing to 49 s.", "HSE06 single point with band energies (10 atoms, 70 k-points, bands at 5 k-points): 31 s on 16 vCPUs (AMD EPYC).", "r²SCAN+SOC single point with band energies (10 atoms, 36 k-points, with a search for the band edges over many further k-points): 12 s on 16 vCPUs (AMD EPYC).", "r²SCAN+SOC single point with independent-particle optics (10 atoms, 150 k-points, 1,200-point k-mesh for the optics, 120 empty bands): 23 min on 32 vCPUs (Intel Xeon).", "r²SCAN single point with independent-particle optics (10 atoms, 150 k-points, 1,200-point k-mesh for the optics, 60 empty bands): 2.0 min on 16 vCPUs (AMD EPYC).", "r²SCAN single point with independent-particle optics (10 atoms, 60 k-points, 60 empty bands): 6.9 min on 4 vCPUs (AMD EPYC).", "Together these used 13 vCPU-hours."]}}